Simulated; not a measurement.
{"formula": "Cu2Zn0.75Mg0.25SiS4", "space_group": "Pmn2_1", "property": "random alloy", "of": {"alloy": "Cu2Zn1-xMgxSiS4", "x": 0.25}, "method": {"name": "r²SCAN on a special quasirandom cell of 128 atoms, at 0 K and without the entropy of mixing; the gap is HSE06's without spin–orbit coupling, self-consistent on one k-point, plus what a dense mesh adds in the end members, and with degenerate band edges averaged", "program": "The DFT code, and icet 4.0 for the arrangement", "known_error": "In our tests on 80 compounds of Cu or Ag, HSE06 missed the measured gap by 0.35 eV on average, and was usually too narrow."}, "notes": ["A point with no name holds a band edge of an end member, and in the alloy may lie on a valley's slope.", "In our tests two codes' mixing energies differed by up to 1.3 meV per atom, which here would be 0.06 eV in the interaction parameter.", "The cell holds only 4 Mg atoms, so it is a rough stand-in for a random alloy, above all for the bowing.", "The distances are means over each shared site's 4 nearest atoms.", "Coordinates of k are in the reciprocal axes of the conventional cell."], "structure": {"cell": {"a": 7.369, "b": 6.408, "c": 6.129}, "sites": [["Cu", "4b", 0.248, 0.173, 0], [{"Zn": 0.75, "Mg": 0.25}, "2a", 0, 0.3471, 0.4905], ["Si", "2a", 0, 0.6722, 0.9903], ["S", "2a", 0, 0.3562, 0.8775], ["S", "2a", 0, 0.684, 0.3401], ["S", "4b", 0.2348, 0.8351, 0.8706]], "relaxed_in": "r²SCAN", "starting_structure": "one between the relaxed Cu2ZnSiS4 and Cu2MgSiS4, both begun in the structure of Cu2ZnSiS4, which is a measured one from the Crystallography Open Database"}, "values": {"band_gap_eV": 2.72, "band_gap_with_spin_orbit_eV": 2.72, "gap_type": "direct", "valence_top_at": "Γ", "conduction_bottom_at": "Γ", "gaps_to_the_conduction_edge_at_other_points_eV": {"near k = (0, 0, 0.4)": 3.05, "near k = (0, 0, 0.22)": 3.1}, "bowing_at_this_x_eV": 0.27, "end_members_gaps_in_this_structure_eV": {"Cu2ZnSiS4": 2.67, "Cu2MgSiS4": 3.07}, "mixing_energy_meV_per_atom": 0.8, "interaction_parameter_eV_per_shared_site": 0.036, "formation_energy_eV_per_atom": -0.719, "density_g_per_cm3": 3.88, "volume_Å3_per_atom": 18.09, "volume_above_vegards_law_percent": 0.0, "mean_nearest_neighbour_distances_Å": {"Zn–S": 2.35, "Mg–S": 2.44}}, "ground_state": {"method": "r²SCAN", "program": "dft", "energy_above_hull_meV_per_atom": 3}, "notes_on_the_results": {"notes": ["The structure is the supercell's average, in Cu2ZnSiS4's symmetry, and the atoms lie up to 0.10 Å from its sites. A learned potential took the relaxation's first steps, and DFT finished it.", "The formation energy is relative to fcc Cu, hcp Mg, hcp Zn, diamond Si and orthorhombic S₈."]}, "run_times": {"this_property": ["r²SCAN single point, 2 runs (16 atoms): 17 s (150 k-points) and 30 s (36 k-points, spin-polarised) on 4 vCPUs (AMD EPYC).", "r²SCAN relaxation (16 atoms, 36 k-points, 4 steps): 11 s on 4 vCPUs (AMD EPYC).", "r²SCAN single point with band energies (16 atoms, 36 k-points, bands at 72 k-points): 8 s on 16 vCPUs (AMD EPYC).", "r²SCAN single point with band energies (16 atoms, 36 k-points, bands at 4 k-points): 16 s on 4 vCPUs (AMD EPYC).", "The learned potential PET-MAD, first guess at the structure, which DFT may not use (16 atoms): 14 s on 4 vCPUs (AMD EPYC).", "r²SCAN single point, 4 runs (16 atoms): from 23 s (36 k-points, spin-polarised) to 33 s (64 k-points) on 4 vCPUs (AMD EPYC), summing to 1.8 min.", "r²SCAN relaxation (16 atoms, 36 k-points, 5 steps): 21 s on 4 vCPUs (AMD EPYC).", "r²SCAN relaxation (128 atoms, 2×2×2 k-mesh, 4 steps): 3.2 min on 16 vCPUs (Intel Xeon).", "r²SCAN single point with band energies, 2 runs: 12 s (16 atoms, 36 k-points, bands at 72 k-points) and 67 s (128 atoms, 1 k-point, bands at 4 k-points) on 16 vCPUs (AMD EPYC).", "r²SCAN single point with band energies, 3 runs (16 atoms, bands at 4 k-points): from 9 s to 14 s (both of those: 8 k-points) on 4 vCPUs (AMD EPYC), summing to 36 s.", "The learned potential PET-MAD, relaxations of the shaken end members, with the choice of their supercell (128 atoms): 54 s on 4 vCPUs (AMD EPYC).", "HSE06 single point with band energies, 4 runs (16 atoms, bands at 4 k-points): from 26 s to 40 s (both of those: 36 k-points) on 16 vCPUs (AMD EPYC), summing to 2.1 min.", "icet and the learned potential PET-MAD, search for a special quasirandom structure, and its relaxation to start DFT from (128 atoms): 50 s on 4 vCPUs (AMD EPYC).", "r²SCAN+SOC single point with band energies, 2 runs (16 atoms, 8 k-points, bands at 4 k-points): 27 to 36 s each on 4 vCPUs (AMD EPYC).", "HSE06 single point with unfolded bands (128 atoms, 1 k-point, bands at 4 k-points): 46 min on 32 vCPUs (AMD EPYC).", "Together these used 27 vCPU-hours.", "Its runs, timed or not, include those on its pure end members."]}}